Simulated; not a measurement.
{"step": "Co(CH2CHCH2)(CO)3* → Co(CH2CHCH)(CO)3* + H*", "covered_by": "Si*, 24 in the cell, or 16.1 a nm²", "face": "CoSi₂(111)", "about": "Part of a network of reactions for the thermal atomic layer deposition of CoSi2 on itself. The slab was cut from the crystal at rev-vdW-DF2's lattice (a = 5.349 Å), and is 10.7 Å thick, with its lowest 50% of atoms held and Si outermost. In rev-vdW-DF2 it had the lowest surface energy of 18 endings of 9 low-index faces that aren't polar, each in its smallest cell, at chemical potentials midway between those of the film's equilibria with its two neighbouring solids. In rev-vdW-DF2's tests of this slab with Cl, CO and an adatom, a finer k-mesh than the energies' moved an energy of adsorption by up to 0.02 eV (1.6%), a wider cell (where the site was the same) by 0.01 eV (1.2%), and more held layers by 0.09 eV (7.5%), where the percentages are of those energies' mean size.", "method": "Plane-wave PAW DFT in our DFT code. rev-vdW-DF2 made the structures and vibrations, from starts that learned potentials proposed, and r²SCAN+rVV10, optB88-vdW and RPBE are single points on those structures. optB88-vdW is close kin to rev-vdW-DF2, so their agreement shows little. RPBE has no dispersion, so it binds large fragments too weakly, to the slab and to each other. A star marks what is adsorbed. Energies are electronic, with no zero-point energy unless they say so. PET-MAD ran with D3 dispersion. The slab is Co48Si96, with its lowest 72 atoms held, in a cell of 1.49 nm² by 32.5 Å, with a dipole correction. Its k-mesh is 2×2 shifted for structures and 3×3 shifted for energies, which are extrapolated from a Gaussian smearing of 0.2 eV. Each energy had a search for lower electronic states. rev-vdW-DF2's also tested for a magnet, and the other methods have spin only where it found one. In a bond or a structure the slab's atoms are marked (s) and the layer's (l), and z is from the slab's highest atom under the layer alone. Atoms count as bonded within 1.22 times the sum of their covalent radii plus 0.1 Å, and hollows of different stacking aren't told apart. Wavenumbers are with the slab held still, so by the reduced mass the stretch of a bond to one of its atoms is too low, by up to about half where that atom is much the lighter. The layer is held still too, so the stretch of a heavy atom's bond to one of its light atoms can be several times too low. The layer serves as the surface. Its atoms stay near their places in the lowest arrangement found in which all touch the slab, and none of the slab's moves by over about 1.8 Å. Each energy is taken against that layer alone. Whatever the equation names is added to the whole layer. Whether such a layer would form, or last at a process's temperature, isn't tested here. Each reactant and product is at its lowest found, in a cell of its own with the whole layer. But Co(CH2CHCH2)(CO)3* was sought by landing the free molecule, so a lower form may lie behind a barrier. A path may pass through such a form, and the values still count from the given one.", "the_layer_alone_in_rev-vdW-DF2": {"copies_by_their_bonds": {"Si to 1 Si": 12, "Si to 1 Co and 3 Si": 12}, "contacts_of_bonding_length_between_copies": {"Si–Si": 36}}, "search": "The learned potential PET-MAD began 18 scans and 40 guesses with the bonds half made, and refined the lowest. DFT tried 1 of its lowest paths, and a lower one may exist. Moves between sites are taken to be faster than the step.", "known_errors": ["Against 15 barriers of small molecules on Ru, Rh, Ir and NiAl, derived from measurements (three are those of functionals that match molecular beams, one of them RPBE), the mean absolute error was 0.41 eV (46% of the mean size) in rev-vdW-DF2, 0.50 (55%) in r²SCAN+rVV10, 0.35 (39%) in optB88-vdW and 0.16 (18%) in RPBE. On average rev-vdW-DF2 put the 7 from the gas 0.56 eV (77%) too low, the 5 splittings on the surface 0.29 eV (31%) too low and the 3 recombinations 0.28 eV (22%) too high. In rev-vdW-DF2, 29 differences between them of over 0.2 eV (0.87 on average) were 58% off, and 86% had the right sign. So rev-vdW-DF2 missed our pass mark (0.2 eV and 25%, with differences under 50% off and 85% right in sign). RPBE met it. Trends between faces are barely tested. No measured case had a halogen, a precursor or a large ligand, or was on Mo or a silicide.", "In all 26 whole reactions that were checked against tabulated enthalpies (of metal halides, carbonyls and RuO₄), all four methods put the way from the gaseous precursor to the film too far uphill, by a mean 1.6 to 1.9 eV a molecule (47% to 57% of the mean size). Their spread doesn't show this error, and how it's shared among the steps is unknown.", "That check is of clean faces. Among spectators only two values were checked, water's binding among O on Ru and CO's barrier to burning among O on Rh (with 0.44 of a layer, against the measured 0.5), and the mean absolute error was 0.18 eV (20% of the mean size) in rev-vdW-DF2, 0.33 (37%) in r²SCAN+rVV10, 0.18 (21%) in optB88-vdW and 0.27 (30%) in RPBE. These are too few for a pass.", "A lower arrangement may exist. A fragment that is no step's reactant has seldom had such a start.", "Of 161 random states and tops on covered faces, a search twice as long from another seed found one lower by over 0.1 eV for 29 (18%), by 1.12 eV at most, and only a higher one for 25. It found one for 1 of the 2 that had none.", "In 14 random cases with no spin in the narrower cells, VASP's r²SCAN+rVV10 gave the saddles' heights over their two ends within 0.008 eV of this program's on average (1.0% of their mean size), and 0.04 eV at worst."], "outcome": "The top is a saddle that was converged on DFT's forces, with a negative curvature along its mode. DFT relaxations from its two sides gave the structures before and after it. Those could stop at 0.05 eV/Å, so either may be a shelf and no true minimum.", "top_above_the_reactants_eV": {"covered": {"rev-vdW-DF2": 0.58, "r²SCAN+rVV10": 0.62, "optB88-vdW": 0.62, "RPBE": 0.7, "range": "0.12 eV, 19% of their mean size (0.04 eV without RPBE)"}, "clean": {"rev-vdW-DF2": -0.02, "r²SCAN+rVV10": -0.35, "optB88-vdW": 0.23, "RPBE": 0.8}}, "top_above_the_free_molecule_eV": {"covered": {"rev-vdW-DF2": -0.38, "r²SCAN+rVV10": -0.6, "optB88-vdW": -0.43, "RPBE": 0.65, "range": "1.25 eV, 243% of their mean size (0.22 eV without RPBE)", "signs": "differ, but only by RPBE's"}, "clean": {"rev-vdW-DF2": -0.58, "r²SCAN+rVV10": -0.97, "optB88-vdW": -0.45, "RPBE": 1.09}}, "rise_of_the_top_from_the_clean_face_eV": {"rev-vdW-DF2": 0.2, "r²SCAN+rVV10": 0.36, "optB88-vdW": 0.02, "RPBE": -0.43, "range": "0.79 eV, 313% of their mean size (0.34 eV without RPBE)", "signs": "differ, but only by RPBE's"}, "rates": {"about": "By transition-state theory, at kT/h over the highest in free energy of the top and the two sides, with no tunnelling, diffusion or count of equivalent paths. Where two fragments meet, a constant is per site, and is to be multiplied by both coverages. The adsorbate's atoms vibrate harmonically on a rigid slab, with imaginary modes and those under 50 cm⁻¹ raised to that, which understates the entropy of what is loosely bound. They leave out the layer's own vibrations and the entropy of its arrangements. The products apart have no energy here, so no rise to them is counted.", "°C": [200, 300, 400], "forward": {"rev-vdW-DF2_zero_point_change_to_the_top_eV": -0.1, "rev-vdW-DF2_prefactor_over_the_top_at_300_°C_per_s": "6.3e+12", "log10_rate_constant_per_s": {"rev-vdW-DF2": [7.6, 8.6, 9.2], "r²SCAN+rVV10": [7.3, 8.3, 9.0], "optB88-vdW": [7.2, 8.3, 9.0], "RPBE": [6.4, 7.5, 8.4], "range": [1.2, 1.1, 0.8], "range_without_RPBE": [0.4, 0.3, 0.2]}}, "from_the_gas": {"about": "Of an ideal gas that is trapped at every collision, and then either leaves or takes this step, on 15 sites a nm².", "collisions_per_site_and_s_at_10_Pa": [6000.0, 5400.0, 5000.0], "log10_chance_per_collision": {"rev-vdW-DF2": [-1.0, -1.7, -2.2], "r²SCAN+rVV10": [0.0, -0.2, -0.6], "optB88-vdW": [-0.5, -1.2, -1.8], "RPBE": [-11.9, -10.7, -9.9], "range": [11.9, 10.5, 9.3], "range_without_RPBE": [1.0, 1.5, 1.6]}}}, "in_rev-vdW-DF2": {"apart": {"Co(CH2CHCH2)(CO)3*": "C to 1 Si (×2)"}, "along_the_path": {"before": {"eV_against_the_top_on_the_structures_mesh": -0.58, "parting_C2–H4_Å": 1.15, "bonded": "C to 1 Si (×2)"}, "top": {"eV_against_the_top_on_the_structures_mesh": 0.0, "parting_C2–H4_Å": 1.71, "bonded": "C to 1 Si (×2)"}, "after": {"eV_against_the_top_on_the_structures_mesh": -0.26, "parting_C2–H4_Å": 2.42, "bonded": "C to 1 Si (×2)"}}, "at_the_top": {"bonds_to_the_slab_Å": {"C2–Si(l)": [1.9], "C7–Si(l)": [1.95]}, "own_bonds_Å": {"Co1–C2": 2.05, "Co1–H4": 1.5, "Co1–C5": 2.08, "C2–C5": 1.44, "C5–C7": 1.5, "Co1–C10": 1.79, "C10–O11": 1.15, "Co1–C12": 1.77, "C12–O13": 1.15, "Co1–C14": 1.79, "C14–O15": 1.15}, "bader_charge_e": -1.22, "bader_charges_e": {"Co1": 0.61, "C2": -0.76, "C5": -0.11, "C7": -0.58, "C10": 0.94, "O11": -1.11, "C12": 0.95, "O13": -1.11, "C14": 0.94, "O15": -1.12}, "work_function_eV": {"the_layer_alone": 5.13, "with_it": 5.18}, "wavenumbers_cm-1": "629i 21 23 40 61 62 73 88 100 148 156 231 280 346 399 435 444 457 478 494 506 536 552 563 579 645 737 766 858 926 1010 1050 1079 1179 1201 1371 1390 1940 2005 2014 2057 2942 2951 2968 3000", "structure_Å": "Co1 0.00 0.00 6.18; C2 0.28 -0.76 4.29; H3 0.74 -1.75 4.46; H4 0.74 0.69 5.06; C5 -1.13 -0.66 4.56; H6 -1.62 0.25 4.20; C7 -2.06 -1.84 4.50; H8 -1.61 -2.78 4.86; H9 -3.01 -1.67 5.02; C10 -0.68 -1.30 7.21; O11 -1.13 -2.11 7.88; C12 1.58 0.13 6.98; O13 2.61 0.23 7.47; C14 -0.93 1.50 6.51; O15 -1.49 2.48 6.73; Si(l) 0.77 -0.16 2.56; Si(l) -2.44 -2.03 2.59"}}, "notes": ["Co(CH2CHCH2)(CO)3* is bound differently on the clean face (no bond to the slab), so the two faces' values are of unlike states.", "Co(CH2CHCH2)(CO)3* is taken as it lands from the gas, with no full bond from its Co to the slab. A form with one may be much lower, and may be the one in which it lands on another face.", "The two faces' tops are bound in unlike ways, so their difference includes a change of path.", "Where a top lies below the reactants or the products, the barrier is only the rise to the higher of those."], "run_times": ["a search for a fragment's layers with the learned potential PET-MAD (179 atoms): 16,302 s on 16 vCPUs (Intel Xeon).", "anneals by molecular dynamics, and relaxations with a learned potential, and not DFT (168 atoms): 153 s on one shared H100.", "relaxations with a learned potential, and not DFT (168 atoms): 1 s on one shared H100.", "rev-vdW-DF2 relaxation of a slab in our DFT code, 2 runs (168 atoms): 102 to 139 s each on 16 vCPUs (AMD EPYC).", "rev-vdW-DF2 single point on a slab in our DFT code, with a search for lower electronic states, 3 runs (168 atoms): 45 to 819 s each on 16 vCPUs (AMD EPYC, Intel Xeon).", "a search for a fragment's poses with the learned potential PET-MAD (183 atoms): 2,106 s on 16 vCPUs (Intel Xeon).", "a search for a step's saddles with the learned potential PET-MAD (183 atoms): 6,222 s on 16 vCPUs (Intel Xeon).", "rev-vdW-DF2 search for a saddle and its ends in our DFT code, with the learned potential PET-MAD choosing the steps (183 atoms): 1,132 s on 16 vCPUs (AMD EPYC).", "r²SCAN+rVV10 single point on a slab in our DFT code, with a search for lower electronic states, 2 runs (168 to 183 atoms): 427 to 731 s each on 16 vCPUs (Intel Xeon).", "optB88-vdW single point on a slab in our DFT code, with a search for lower electronic states, 2 runs (168 to 183 atoms): 122 to 371 s each on 16 vCPUs (AMD EPYC, Intel Xeon).", "RPBE single point on a slab in our DFT code, with a search for lower electronic states, 2 runs (168 to 183 atoms): 120 to 151 s each on 16 vCPUs (AMD EPYC).", "a run of our DFT code that needed more memory (183 atoms): 515 s on 16 vCPUs (Intel Xeon).", "rev-vdW-DF2 single point on a slab in our DFT code, with a search for lower electronic states (183 atoms): 391 s on 32 vCPUs (AMD EPYC).", "rev-vdW-DF2 force constants of an adsorbate by finite differences in our DFT code, 3 runs (183 atoms): 1,081 to 1,939 s each on 16 vCPUs (AMD EPYC, Intel Xeon)."]}